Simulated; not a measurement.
{"formula": "TlRhO2", "space_group": "P2_1/m", "property": "relaxed structure and formation energy", "method": {"name": "r²SCAN+rVV10", "program": "our DFT code", "known_error": "On layered crystals in our tests, it missed measured formation enthalpies by 0.08 eV per atom and volumes by 1.9% on average. Its competing phases and elements may have used any of our builds. Put on one zero, their energies agreed within 0.13 meV per atom in nine of ten, but about one magnetic run in fifty ended in another state."}, "notes": ["A learned potential took the relaxation's first steps, and DFT finished it. No distortion of lower symmetry was looked for, except any that an order of spins or orbitals brings, so the crystal may be unstable against one.", "The values with spin–orbit coupling rest on a further run, with no atom moved. All the others leave it out. In our tests on six compounds, our DFT code and VASP differed by 0.01 eV per atom on average in the coupling's effect on the formation energy.", "The hull is built from a list of measured and predicted phases of these elements, in the same method. Most of those were relaxed by a learned potential and then loosely by DFT, which in a few left the potential's cell as it was.", "In our tests the cohesive energies of 22 transition metals missed by 0.4 eV per atom on average, and a compound carries its elements' errors in proportion.", "Without spin–orbit coupling, which lowers free atoms of Tl, Pb, Bi and Po, the cohesive energy is too high.", "A label such as O1 counts that element's sites, in the structure's order.", "The formation energy is relative to hcp Tl, fcc Rh and O₂ molecules.", "Our list of phases has no other structure of this formula, so none was compared."], "caution": "Some of these results are doubtful; see the notes after them.", "values": {"formation_energy_eV_per_atom": -0.832, "energy_above_hull_meV_per_atom": 15, "cohesive_energy_eV_per_atom": 4.3, "band_gap_eV": 0.16, "gap_is_direct": false, "least_direct_gap_eV": 0.5, "density_g_per_cm3": 9.44, "volume_Å3_per_atom": 14.91, "magnetic_order": "none", "formation_energy_with_spin_orbit_eV_per_atom": -0.807, "band_gap_with_spin_orbit_eV": 0.12, "least_direct_gap_with_spin_orbit_eV": 0.46, "dimensions_of_bonding": 2, "is_polar": false, "nearest_neighbours_Å": {"Rh–O": 2.04, "Tl–O": 2.48}, "neighbours": {"Tl": "3 O (1 at 2.48 and 2 at 2.59 Å), 1 Rh at 2.90 Å and 2 Tl at 3.16 Å", "Rh": "6 O at 2.04 to 2.08 Å and 1 Tl at 2.90 Å [RhO₆ octahedron, angles 80 to 101°]", "O1": "3 Rh (1 at 2.06 and 2 at 2.08 Å) and 2 Tl at 2.59 Å", "O2": "3 Rh (2 at 2.04 and 1 at 2.05 Å) and 1 Tl at 2.48 Å"}, "shortest_distances_of_other_pairs_Å": {"Rh–Rh": 3.07}, "lowest_mixture_of_other_formulas": [{"formula": "Tl3RhO3", "space_group": "P2_1/m", "share_of_atoms": 0.583, "formation_energy_eV_per_atom": -0.777, "structure_is_by_analogy": true}, {"formula": "Rh2O3", "space_group": "Pbcn", "share_of_atoms": 0.417, "formation_energy_eV_per_atom": -0.944, "structure_is_from": "the Materials Project"}], "energy_above_that_mixture_meV_per_atom": 15}, "structure": {"cell": {"a": 5.319, "b": 3.158, "c": 7.104, "beta": 90.9}, "sites": [["Tl", "2e", 0.2467, 0.25, 0.3989], ["Rh", "2e", 0.2469, 0.25, 0.9901], ["O", "2e", 0.5903, 0.25, 0.8614], ["O", "2e", 0.9227, 0.25, 0.1435]], "relaxed_in": "r²SCAN+rVV10", "before_relaxation": {"source": "a calculated one from the Alexandria database", "space_group": "P2_1", "cell": {"a": 5.377, "b": 3.224, "c": 8.177, "beta": 91.56}, "sites": [["Tl", "2a", 0.2409, 0, 0.3514], ["Rh", "2a", 0.2472, 0.9809, 0.9923], ["O", "2a", 0.0778, 0.4809, 0.875], ["O", "2a", 0.4116, 0.4811, 0.1215]]}}, "notes_on_the_results": {"notes": ["With a gap as narrow as this crystal's, r²SCAN+rVV10 can put the wrong valley lowest, as it does in Ge.", "The crystal's relaxation began in space group P2_1 with 8 atoms in the primitive cell, and ended within 0.03 Å of the higher symmetry of space group P2_1/m.", "Through its 3 O, Tl shares a face with 1 Rh, and corners with 2 Tl (Tl–O–Tl 75°) and 6 Rh. Through its 6 O, Rh shares a face with 1 Tl, edges with 6 Rh, and corners with 6 Tl.", "The strongest bonds, judged by their lengths, form layers, and the shortest contact between those is Tl–Tl at 3.40 Å. The longer bonds between the layers would make it count as three-dimensional if all were about 0.1 Å shorter, so calling it layered says little about how firmly the layers hold.", "No moments survive from a start with parallel spins.", "The band gap is indirect, from a point near k = (0.3, 0, 0.1) to the zone-boundary point k = (0.5, 0.5, −0.5). The least direct gap lies at the zone-boundary point k = (0, 0, 0.5). Here k is in the reciprocal axes of the conventional cell.", "Spin–orbit coupling changes the gap by at most a third, and on average narrows the direct gaps by under a third of the least one, so the bands are taken not to be inverted by it.", "In r²SCAN+rVV10, a gap as narrow as this crystal's is often half the real one, or less."]}, "run_times": {"relaxation_and_ground_state": ["The learned potential PET-MAD, first guess at the structure, which DFT may not use (8 atoms): 9 s on 4 vCPUs (AMD EPYC).", "Our DFT code, r²SCAN+rVV10 single point, 5 runs (8 atoms): from 6 s (96 k-points) to 30 s (384 k-points) on 4 vCPUs (Intel Xeon), summing to 65 s.", "Our DFT code, r²SCAN+rVV10 relaxation, 3 runs (8 atoms): from 6 s (320 k-points, 3 steps) to 14 s (144 k-points, 6 steps) on 16 vCPUs, summing to 27 s.", "Our DFT code, r²SCAN+rVV10 single point with band energies (8 atoms, 180 k-points, bands at 285 k-points): 9 s on 16 vCPUs (Intel Xeon).", "Our DFT code, r²SCAN+rVV10 single point with band energies (8 atoms, 180 k-points, bands at 58 k-points): 26 s on 4 vCPUs (Intel Xeon).", "Our DFT code, r²SCAN+rVV10+SOC single point with band energies, 2 runs (8 atoms, 96 k-points): 5 s (bands at 14 k-points) and 10 s (with a search for the band edges over many further k-points) on 16 vCPUs.", "Together these used 20 vCPU-minutes."]}}